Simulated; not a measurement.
{"formula": "CdCO3", "space_group": "R-3c", "property": "the thermal expansion, the Grüneisen parameter, and the volume and bulk modulus when warm", "method": {"name": "quasi-harmonic phonons, starting from the crystal as relaxed in r²SCAN", "program": "The DFT code; the learned potential PET-OMAD; the learned potential PET-MAD; the learned potential PET-OMat", "settings": {"functional": "r2SCAN", "axes": false}, "run_in": "r²SCAN", "by_quantity": ["bulk modulus: r²SCAN, Reuss's bound at 300 K", "Grüneisen parameter: r²SCAN, quasi-harmonic to first order, at 300 K", "heat capacity: r²SCAN, quasi-harmonic to first order, at constant pressure, with the electrons' part, if any, at 300 K", "linear thermal expansion: r²SCAN, quasi-harmonic to first order, at 300 K; a mean over directions", "mean linear thermal expansion: r²SCAN, quasi-harmonic to first order; a mean over directions"], "in_general": "Phonons at a few wavevectors are calculated with the crystal pulled and pushed, after relaxing it in the chosen functional. Grüneisen's relation gives the expansion, at the volume of 0 K. Further anharmonicity and magnetic disorder are left out. For 50 simple crystals at 300 K, PBEsol and r²SCAN were typically 5–10% off measurement, and one time in ten a quarter off (Adachi, 2009; Corruccini and Gniewek, 1961; others). The DFT code gives the forces and stresses. Our own scripts take the compliance and the phonons by finite differences, and sum over the modes. Learned potentials, on structures that they relaxed, usually guide the choice of wavevectors and swelling.", "caveats": ["Learned potentials only chose its wavevectors and screened its stability.", "This first-order formula was chosen here over the full quasi-harmonic one because it matched measured expansions better, and this crystal may have been among those compared."]}, "caution": "Some of these results are doubtful; see the notes after them.", "structure": {"cell": {"a": 4.944, "c": 16.293}, "sites": [["Cd", "6b", 0, 0, 0], ["C", "6a", 0, 0, 0.25], ["O", "18e", 0.2601, 0, 0.25]], "relaxed_in": "r²SCAN", "starting_structure": "a measured one from the Crystallography Open Database"}, "values": {"mean_linear_thermal_expansion_at_300_K_by_r²SCAN_in_10⁻⁶/K": 8.2, "mean_linear_thermal_expansion_from_300_to_1000_K_by_r²SCAN_in_10⁻⁶/K": 9.4, "mean_Grüneisen_parameter_at_300_K_by_r²SCAN": 1.03, "thermal_pressure_coefficient_at_300_K_by_r²SCAN_in_MPa/K": 2.38, "Reuss_bulk_modulus_at_300_K_by_r²SCAN_in_GPa": "95.2 (and 99.8 at 0 K without vibrations)", "heat_capacity_at_constant_pressure_at_300_K_by_r²SCAN_in_J/(K·mol_of_atoms)": 16.2, "volume_at_300_K_with_vibrations_by_r²SCAN_in_Å³_per_atom": "11.64 (and 11.50 without them)", "mean_linear_thermal_expansion_at_300_K_in_the_full_quasi-harmonic_approximation_by_r²SCAN_in_10⁻⁶/K": 8.5, "share_of_the_positive_part_of_the_expansion_at_300_K_that_modes_with_a_negative_Grüneisen_parameter_cancel_by_r²SCAN_in_%": 4}, "notes_on_the_results": {"notes": ["Thermal expansion, quasi-harmonic to first order, in the DFT code with r²SCAN. The phonons are frozen waves at 2 special wavevectors, in supercells of up to 40 atoms, with the crystal pulled and pushed by up to 0.8%. As a check, a set that samples the zone more coarsely (one special wavevector, in a supercell of 20 atoms) gives a mean coefficient of 7.4 × 10⁻⁶/K and a mean Grüneisen parameter of 0.94. Both sets were chosen by the learned potentials PET-OMAD and PET-MAD, which give 10.5 and 7.2 × 10⁻⁶/K for the mean coefficient, on structures that the potentials relaxed and DFT didn't.", "At 300 K the mean linear coefficient is 8.2 × 10⁻⁶/K. The mean coefficient is 7.0 at 200 K, 8.8 at 400 K, 9.2 at 500 K, 9.6 at 700 K, 9.9 at 1000 K and 10.1 at 1300 K, and averages 9.4 from 300 to 1000 K. The modes and the stiffness are kept as at 0 K, so a real crystal's coefficient usually rises further when hot. At 100 K these wavevectors give 3.9, which may be far off, since they stand poorly for the lowest modes.", "At 300 K the coefficient is the mean Grüneisen parameter, 1.03, times the heat capacity, 2.31 J/(K cm³), over three times the bulk modulus, 96.9 GPa by Reuss's bound, all at the volume that zero-point motion gives at 0 K. The first two multiply to the thermal pressure coefficient, by which the pressure rises at fixed volume: 2.38 MPa/K. The full quasi-harmonic approximation, which lets the crystal soften as it swells and here, as a simplification, takes each frequency as a straight line in the strain, gives 8.5 × 10⁻⁶/K, and in insulators tends to overshoot.", "The lowest third of the modes, at 119 cm⁻¹ on average and with 54% of their kinetic energy on Cd, have a Grüneisen parameter of 0.64, and add 2.5 × 10⁻⁶/K to the mean coefficient. For the middle third (361 cm⁻¹, 85% on O) those are 1.72 and 5.5, and for the highest (1104 cm⁻¹, 54% on O) 0.23 and 0.2. In the coarser set of wavevectors the parameters differ from these by up to 0.22, and the frequencies by up to 3%. Modes with a negative Grüneisen parameter cancel 4% of what the rest adds. In the coarser set that share is 9%.", "Zero-point motion changes the static crystal's volume by +0.78%, and warming to 300 K by a further +0.45%, which makes 11.64 Å³ per atom. That takes the bulk modulus from the static crystal's 99.8 GPa to 95.2. The heat capacity at 300 K is 16.1 J/(K·mol of atoms) at constant volume, and 16.2 at constant pressure.", "The calculated modes' frequencies follow, in cm⁻¹ at the volume of 0 K, with each one's Grüneisen parameter under an even pressure in brackets. At q = (0, 0, 3/4), which stands for 25.0% of the zone: 2 × 40 (2.26), 68 (1.70), 2 × 103 (0.75), 2 × 147 (1.15), 157 (1.15), 163 (−0.95), 2 × 164 (1.81), 194 (0.75), 2 × 266 (2.09), 2 × 274 (2.31), 356 (1.76), 362 (1.86), 2 × 710 (0.32), 2 × 715 (0.36), 852 (−0.04), 856 (−0.02), 1090 (0.35), 1091 (0.35), 2 × 1394 (0.40), 2 × 1398 (0.41). At q = (0, 1/2, 1/4), which stands for 75.0% of the zone: 78 (−0.03), 83 (−0.15), 87 (−0.65), 96 (0.60), 115 (0.76), 121 (0.73), 142 (0.16), 152 (0.88), 162 (0.61), 183 (1.57), 197 (1.48), 222 (1.32), 258 (2.53), 284 (2.08), 287 (1.86), 308 (2.33), 325 (1.90), 327 (1.83), 703 (0.33), 704 (0.34), 709 (0.35), 712 (0.37), 849 (−0.06), 850 (−0.05), 1088 (0.34), 1089 (0.34), 1402 (0.38), 1433 (0.40), 1446 (0.37), 1503 (0.39). Here q is in the reciprocal axes of the conventional cell.", "In DFT the crystal is stable at the wavevectors that were calculated, near the volume that zero-point motion gives it, and hasn't been tested elsewhere. It is stable throughout the zone in the learned potentials PET-OMAD, PET-MAD and PET-OMat, on structures that the potentials relaxed and DFT didn't. Left out are defects, melting and other changes of phase, and any anharmonicity beyond the modes' shift with strain."], "on_the_method": {"caveats": ["The modes and the stiffness are kept as at 0 K, so a real crystal's coefficient usually rises further when hot. At 100 K these wavevectors give 3.9, which may be far off, since they stand poorly for the lowest modes."]}}, "run_times": {"this_calculation": ["The learned potential PET-OMAD, relaxation, and quasi-harmonic phonons in supercells (10-atom unit cell): 34 s on 4 vCPUs (Intel Xeon).", "The learned potential PET-MAD, relaxation, and quasi-harmonic phonons in supercells (10-atom unit cell): 47 s on 4 vCPUs (Intel Xeon).", "The learned potential PET-OMat, relaxation, and quasi-harmonic phonons in supercells (10-atom unit cell): 28 s on 4 vCPUs (Intel Xeon).", "r²SCAN single point, 10 runs (10 atoms, 200 k-points): 6 to 7 s each on 4 vCPUs (AMD EPYC), summing to 62 s.", "r²SCAN single point, 38 runs: from 7 s (20 atoms, 80 k-points) to 44 s (40 atoms, 36 k-points) on 16 vCPUs, summing to 13 min.", "Together these used 3.6 vCPU-hours."]}}